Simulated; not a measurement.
{"formula": "Mg5(BO3)3F", "space_group": "Pnma", "property": "elastic stiffness", "method": {"name": "r²SCAN, from the stresses under strains of about 1% with the atoms relaxed, at 0 K", "program": "dft", "known_error": "In our tests of r²SCAN on semiconductors and insulators without moments, the bulk modulus was typically 6% from the measured one (167 crystals), and the shear modulus 4%, mostly too high (57)."}, "notes": ["The constants are the independent ones, in Voigt's notation, with x along a and y in the plane of a and b.", "The first three moduli are a polycrystal's, as Hill's means of Reuss's and Voigt's bounds, and they give the sound speeds and the Debye temperature. The hydrostatic bulk modulus is a single crystal's, in the limit of zero pressure. The minimum conductivity is Cahill's estimate of what vibrations alone would carry in the same solid fully disordered, at high temperature, and isn't the crystal's.", "An elastically stable crystal can still have unstable vibrations.", "The remaining notes are on the crystal's structure and ground state.", "The gap in r²SCAN is typically 20 to 30% too narrow, by our tests."], "structure": {"cell": {"a": 10.046, "b": 14.822, "c": 4.528}, "sites": [["Mg", "4c", 0.0808, 0.25, 0.0027], ["Mg", "8d", 0.1312, 0.0571, 0.4996], ["Mg", "8d", 0.1515, 0.6487, 0.4891], ["B", "4c", 0.2223, 0.25, 0.4538], ["B", "8d", 0.0743, 0.576, 0.0354], ["O", "4c", 0.2537, 0.25, 0.7486], ["O", "8d", 0.0079, 0.1352, 0.8112], ["O", "8d", 0.0542, 0.5546, 0.7431], ["O", "8d", 0.1845, 0.5455, 0.194], ["O", "8d", 0.2007, 0.171, 0.2975], ["F", "4c", 0.4427, 0.25, 0.1849]], "relaxed_in": "r²SCAN", "starting_structure": "a calculated one from the Materials Project"}, "values": {"bulk_modulus_GPa": 133, "shear_modulus_GPa": 84.3, "young_modulus_GPa": 209, "poisson_ratio": 0.24, "elastically_stable": true, "elastic_constants_GPa": {"C11": 210, "C12": 79.6, "C13": 73.0, "C22": 237, "C23": 70.8, "C33": 313, "C44": 84.5, "C55": 79.0, "C66": 83.7}, "density_g_per_cm3": 3.12, "hydrostatic_bulk_modulus_GPa": 132, "bulk_modulus_bounds_GPa": [132, 134], "shear_modulus_bounds_GPa": [83.4, 85.2], "universal_anisotropy_index": 0.13, "bulk_over_shear_modulus": 1.58, "young_moduli_along_x_y_z_GPa": [175, 200, 279], "linear_compressibilities_along_x_y_z_per_TPa": [3.11, 2.62, 1.87], "longitudinal_sound_speed_km_per_s": 8.86, "transverse_sound_speed_km_per_s": 5.2, "mean_sound_speed_km_per_s": 5.76, "debye_temperature_K": 814, "minimum_lattice_thermal_conductivity_W_per_m_K": 2.4}, "measured": ["Measured: density 3.1 g/cm³ (calculated from X-ray cell, X-ray diffraction)."], "ground_state": {"method": "r²SCAN", "program": "dft", "energy_above_hull_meV_per_atom": 0, "magnetic_order": "none"}, "run_times": {"this_property": ["r²SCAN relaxation in a fixed cell for the elastic constants, 5 runs (72 atoms, 36 k-points, 5 steps): 5 to 6 s each on one H100 GPU, summing to 25 s.", "r²SCAN relaxation in a fixed cell for the elastic constants (72 atoms, 36 k-points, 5 steps): 56 s on 16 vCPUs (AMD EPYC).", "r²SCAN relaxation in a fixed cell for the elastic constants (72 atoms, 36 k-points, 3 steps): 67 s on 4 vCPUs (Intel Xeon 6975P-C).", "Together these used 19 vCPU-minutes and 25 s of an H100."]}}